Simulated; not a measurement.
{"material": "amorphous Ga₀.₇Ti₀.₃O₁.₆₅ on GaN", "family": "amorphous insulators on GaN and silicon carbide", "design": {"channel": "GaN", "host": "Ga", "guest": "Ti", "share": 0.3, "nitrogen": 0}, "what": "one periodic stack of amorphous Ga₀.₇Ti₀.₃O₁.₆₅ and GaN(0001), with two interfaces", "formula": "Ga152Ti14H18N120O85", "method": "Quenched from the melt with the learned potential PET-MAD, and partly relaxed in r²SCAN with the channel's inner planes held. The barriers use this stack's line-up, HSE06 edges for the channel, and dielectric-dependent PBE0 edges for the vibrating glass. The channel is two mirrored halves, whose backs are capped with hydrogen and face each other across a gap.", "check_against_measurements": {"summary": "Barriers for holes were compared with 18 photoemission values from three groups, mostly of simple oxides on GaN. A change of insulator within one group's values was 0.63 eV off, against 1.03 eV for predicting no change, but among the metal oxides alone it was hardly better than predicting no change. Barriers for electrons failed the same check (1.6 eV off, no better than no change), and oxynitrides, the interface's own dipole and the other properties are unchecked.", "properties": {"barrier for holes": {"bar": "missed, with an error in a change of 0.63 eV, where 0.5 was allowed and predicting no change gives 1.03", "least_change_taken_as_resolved": "0.65 eV"}}, "failed": {"barrier for electrons": "an error in a change of 1.63 eV, against a bar of 0.50 and 1.60 for predicting no change"}}, "known_limit": "Against 12 measured cases on GaN and SiC, ten of this method's conduction edges were within about 0.8 eV, as often high as low. MgO's was about 3 eV too low, and that of an oxide of Al and Ti 1.5 eV too high. So a change in the barrier for electrons between insulators was no better than predicting none.", "caveats": ["By our own rule, a cell is partly crystallised if its cations' strongest Bragg peak is over half a perfect crystal's. Glassy ones have 0.15 to 0.4 of it, and some lie between.", "The hybrid's gaps of these glasses can miss those of real films by about 2 eV either way. Silica's is 9.9 eV against a measured 8.9 (Afanas'ev and Stesmans, 2000), and MgO's barriers on GaN are 2.3 eV for holes and 0.1 for electrons, against a measured 1.2 and 2.8 (Supardan and colleagues, 2019)."], "against_photoemission": "This very pair wasn't compared. In the check's Ga₂O₃ on GaN, the insulator's conduction edge over the channel's valence edge is 0.38 eV below one group's measured value, and the barrier for holes is within 0.1 eV of one group's measured value. This design may miss by another amount.", "quench_ps": 13.8, "partly_crystallised": false, "strongest_bragg_peak_of_the_cations": 0.172, "barriers_ev": {"electrons": 0.871, "holes": 1.201}, "r2scan_gap_at_one_k_point_ev": 2.398, "largest_force_left_ev_angstrom": 0.047, "structure_from_learned_potential": {"lattice_angstrom": [[9.567, 5.524, 0.0], [-9.567, 5.524, 0.0], [0.0, 0.0, 46.296]], "sites_fractional": [["Ga", 0.0009, 0.4981, 0.6036], ["Ga", 0.1635, 0.8284, 0.605], ["Ga", 0.9982, 0.9989, 0.6055], ["Ga", 0.1713, 0.3386, 0.6065], ["Ga", 0.3409, 0.671, 0.607], ["Ga", 0.3333, 0.165, 0.6059], ["Ga", 0.5004, 0.4999, 0.6062], ["Ga", 0.6692, 0.8355, 0.6063], ["Ga", 0.5015, 0.0019, 0.6049], ["Ga", 0.6671, 0.3336, 0.606], ["Ga", 0.8295, 0.6627, 0.6055], ["Ga", 0.8383, 0.1659, 0.6049], ["N", 0.1711, 0.6662, 0.5925], ["N", 0.3308, 0.997, 0.5919], ["N", 0.1671, 0.1683, 0.5933], ["N", 0.3364, 0.5026, 0.5922], ["N", 0.5038, 0.8367, 0.5918], ["N", 0.4981, 0.3321, 0.592], ["N", 0.6659, 0.6674, 0.5925], ["N", 0.8345, 0.9986, 0.5913], ["N", 0.6712, 0.1686, 0.5923], ["N", 0.8334, 0.4983, 0.5913], ["N", 0.9973, 0.8308, 0.5919], ["N", 0.0039, 0.3338, 0.5913], ["Ga", 0.168, 0.6669, 0.55], ["Ga", 0.333, 0.9996, 0.5498], ["Ga", 0.1668, 0.1672, 0.5504], ["Ga", 0.3338, 0.5005, 0.5502], ["Ga", 0.5006, 0.8336, 0.55], ["Ga", 0.4997, 0.3333, 0.55], ["Ga", 0.6665, 0.6669, 0.5502], ["Ga", 0.8333, 0.9995, 0.5496], ["Ga", 0.6676, 0.1673, 0.55], ["Ga", 0.8329, 0.4996, 0.5496], ["Ga", 0.9993, 0.8329, 0.5499], ["Ga", 0.0007, 0.3332, 0.5496], ["N", 0.0, 0.5, 0.5361], ["N", 0.1667, 0.8333, 0.5361], ["N", 0.0, 0.0, 0.5361], ["N", 0.1667, 0.3333, 0.5361], ["N", 0.3333, 0.6667, 0.5361], ["N", 0.3333, 0.1667, 0.5361], ["N", 0.5, 0.5, 0.5361], ["N", 0.6667, 0.8333, 0.5361], ["N", 0.5, 0.0, 0.5361], ["N", 0.6667, 0.3333, 0.5361], ["N", 0.8333, 0.6667, 0.5361], ["N", 0.8333, 0.1667, 0.5361], ["Ga", 0.0, 0.5, 0.4939], ["Ga", 0.1667, 0.8333, 0.4939], ["Ga", 0.0, 0.0, 0.4939], ["Ga", 0.1667, 0.3333, 0.4939], ["Ga", 0.3333, 0.6667, 0.4939], ["Ga", 0.3333, 0.1667, 0.4939], ["Ga", 0.5, 0.5, 0.4939], ["Ga", 0.6667, 0.8333, 0.4939], ["Ga", 0.5, 0.0, 0.4939], ["Ga", 0.6667, 0.3333, 0.4939], ["Ga", 0.8333, 0.6667, 0.4939], ["Ga", 0.8333, 0.1667, 0.4939], ["N", 0.1667, 0.6667, 0.48], ["N", 0.3333, 1.0, 0.48], ["N", 0.1667, 0.1667, 0.48], ["N", 0.3333, 0.5, 0.48], ["N", 0.5, 0.8333, 0.48], ["N", 0.5, 0.3333, 0.48], ["N", 0.6667, 0.6667, 0.48], ["N", 0.8333, 1.0, 0.48], ["N", 0.6667, 0.1667, 0.48], ["N", 0.8333, 0.5, 0.48], ["N", 0.0, 0.8333, 0.48], ["N", 1.0, 0.3333, 0.48], ["Ga", 0.1667, 0.6667, 0.4378], ["Ga", 0.3333, 1.0, 0.4378], ["Ga", 0.1667, 0.1667, 0.4378], ["Ga", 0.3333, 0.5, 0.4378], ["Ga", 0.5, 0.8333, 0.4378], ["Ga", 0.5, 0.3333, 0.4378], ["Ga", 0.6667, 0.6667, 0.4378], ["Ga", 0.8333, 1.0, 0.4378], ["Ga", 0.6667, 0.1667, 0.4378], ["Ga", 0.8333, 0.5, 0.4378], ["Ga", 0.0, 0.8333, 0.4378], ["Ga", 1.0, 0.3333, 0.4378], ["N", 0.0, 0.5, 0.4239], ["N", 0.1667, 0.8333, 0.4239], ["N", 0.0, 0.0, 0.4239], ["N", 0.1667, 0.3333, 0.4239], ["N", 0.3333, 0.6667, 0.4239], ["N", 0.3333, 0.1667, 0.4239], ["N", 0.5, 0.5, 0.4239], ["N", 0.6667, 0.8333, 0.4239], ["N", 0.5, 0.0, 0.4239], ["N", 0.6667, 0.3333, 0.4239], ["N", 0.8333, 0.6667, 0.4239], ["N", 0.8333, 0.1667, 0.4239], ["Ga", 0.0, 0.5, 0.3817], ["Ga", 0.1667, 0.8333, 0.3817], ["Ga", 0.0, 0.0, 0.3817], ["Ga", 0.1667, 0.3333, 0.3817], ["Ga", 0.3333, 0.6667, 0.3817], ["Ga", 0.3333, 0.1667, 0.3817], ["Ga", 0.5, 0.5, 0.3817], ["Ga", 0.6667, 0.8333, 0.3817], ["Ga", 0.5, 0.0, 0.3817], ["Ga", 0.6667, 0.3333, 0.3817], ["Ga", 0.8333, 0.6667, 0.3817], ["Ga", 0.8333, 0.1667, 0.3817], ["N", 0.1667, 0.6667, 0.3678], ["N", 0.3333, 1.0, 0.3678], ["N", 0.1667, 0.1667, 0.3678], ["N", 0.3333, 0.5, 0.3678], ["N", 0.5, 0.8333, 0.3678], ["N", 0.5, 0.3333, 0.3678], ["N", 0.6667, 0.6667, 0.3678], ["N", 0.8333, 1.0, 0.3678], ["N", 0.6667, 0.1667, 0.3678], ["N", 0.8333, 0.5, 0.3678], ["N", 0.0, 0.8333, 0.3678], ["N", 1.0, 0.3333, 0.3678], ["H", 0.3333, 1.0, 0.3458], ["H", 0.1667, 0.1667, 0.3458], ["H", 0.3333, 0.5, 0.3458], ["H", 0.5, 0.8333, 0.3458], ["H", 0.6667, 0.6667, 0.3458], ["H", 0.6667, 0.1667, 0.3458], ["H", 0.8333, 0.5, 0.3458], ["H", 0.0, 0.8333, 0.3458], ["H", 1.0, 0.3333, 0.3458], ["Ga", 0.0015, 0.5015, 0.9992], ["Ga", 0.1645, 0.8322, 0.0006], ["Ga", 0.9941, 0.9957, 0.9986], ["Ga", 0.1612, 0.3335, 0.0009], ["Ga", 0.335, 0.6691, 0.9994], ["Ga", 0.3262, 0.1601, 0.0005], ["Ga", 0.4911, 0.4954, 0.0007], ["Ga", 0.667, 0.84, 0.9996], ["Ga", 0.4998, 0.0028, 0.0017], ["Ga", 0.6623, 0.3329, 0.9996], ["Ga", 0.8272, 0.6643, 0.9992], ["Ga", 0.8355, 0.1721, 0.0005], ["N", 0.169, 0.669, 0.0139], ["N", 0.3309, 0.9971, 0.0149], ["N", 0.1606, 0.1629, 0.0133], ["N", 0.3291, 0.5011, 0.0141], ["N", 0.5004, 0.8354, 0.0137], ["N", 0.4937, 0.3293, 0.014], ["N", 0.6606, 0.6672, 0.013], ["N", 0.8341, 0.0025, 0.0139], ["N", 0.6676, 0.1708, 0.0144], ["N", 0.8305, 0.4997, 0.0126], ["N", 0.9951, 0.8298, 0.0134], ["N", 0.9986, 0.3362, 0.015], ["Ga", 0.1672, 0.6668, 0.0558], ["Ga", 0.333, 0.9994, 0.0565], ["Ga", 0.1656, 0.1658, 0.0557], ["Ga", 0.3328, 0.5004, 0.0561], ["Ga", 0.5001, 0.8332, 0.056], ["Ga", 0.4994, 0.3326, 0.056], ["Ga", 0.6661, 0.667, 0.0556], ["Ga", 0.834, 0.0005, 0.0559], ["Ga", 0.6675, 0.1679, 0.0562], ["Ga", 0.8333, 0.5, 0.0553], ["Ga", 0.9993, 0.8329, 0.0557], ["Ga", 0.9998, 0.3339, 0.0563], ["N", 0.0, 0.5, 0.0699], ["N", 0.1667, 0.8333, 0.0699], ["N", 0.0, 0.0, 0.0699], ["N", 0.1667, 0.3333, 0.0699], ["N", 0.3333, 0.6667, 0.0699], ["N", 0.3333, 0.1667, 0.0699], ["N", 0.5, 0.5, 0.0699], ["N", 0.6667, 0.8333, 0.0699], ["N", 0.5, 0.0, 0.0699], ["N", 0.6667, 0.3333, 0.0699], ["N", 0.8333, 0.6667, 0.0699], ["N", 0.8333, 0.1667, 0.0699], ["Ga", 0.0, 0.5, 0.1122], ["Ga", 0.1667, 0.8333, 0.1122], ["Ga", 0.0, 0.0, 0.1122], ["Ga", 0.1667, 0.3333, 0.1122], ["Ga", 0.3333, 0.6667, 0.1122], ["Ga", 0.3333, 0.1667, 0.1122], ["Ga", 0.5, 0.5, 0.1122], ["Ga", 0.6667, 0.8333, 0.1122], ["Ga", 0.5, 0.0, 0.1122], ["Ga", 0.6667, 0.3333, 0.1122], ["Ga", 0.8333, 0.6667, 0.1122], ["Ga", 0.8333, 0.1667, 0.1122], ["N", 0.1667, 0.6667, 0.126], ["N", 0.3333, 1.0, 0.126], ["N", 0.1667, 0.1667, 0.126], ["N", 0.3333, 0.5, 0.126], ["N", 0.5, 0.8333, 0.126], ["N", 0.5, 0.3333, 0.126], ["N", 0.6667, 0.6667, 0.126], ["N", 0.8333, 1.0, 0.126], ["N", 0.6667, 0.1667, 0.126], ["N", 0.8333, 0.5, 0.126], ["N", 0.0, 0.8333, 0.126], ["N", 1.0, 0.3333, 0.126], ["Ga", 0.1667, 0.6667, 0.1683], ["Ga", 0.3333, 1.0, 0.1683], ["Ga", 0.1667, 0.1667, 0.1683], ["Ga", 0.3333, 0.5, 0.1683], ["Ga", 0.5, 0.8333, 0.1683], ["Ga", 0.5, 0.3333, 0.1683], ["Ga", 0.6667, 0.6667, 0.1683], ["Ga", 0.8333, 1.0, 0.1683], ["Ga", 0.6667, 0.1667, 0.1683], ["Ga", 0.8333, 0.5, 0.1683], ["Ga", 0.0, 0.8333, 0.1683], ["Ga", 1.0, 0.3333, 0.1683], ["N", 0.0, 0.5, 0.1821], ["N", 0.1667, 0.8333, 0.1821], ["N", 0.0, 0.0, 0.1821], ["N", 0.1667, 0.3333, 0.1821], ["N", 0.3333, 0.6667, 0.1821], ["N", 0.3333, 0.1667, 0.1821], ["N", 0.5, 0.5, 0.1821], ["N", 0.6667, 0.8333, 0.1821], ["N", 0.5, 0.0, 0.1821], ["N", 0.6667, 0.3333, 0.1821], ["N", 0.8333, 0.6667, 0.1821], ["N", 0.8333, 0.1667, 0.1821], ["Ga", 0.0, 0.5, 0.2244], ["Ga", 0.1667, 0.8333, 0.2244], ["Ga", 0.0, 0.0, 0.2244], ["Ga", 0.1667, 0.3333, 0.2244], ["Ga", 0.3333, 0.6667, 0.2244], ["Ga", 0.3333, 0.1667, 0.2244], ["Ga", 0.5, 0.5, 0.2244], ["Ga", 0.6667, 0.8333, 0.2244], ["Ga", 0.5, 0.0, 0.2244], ["Ga", 0.6667, 0.3333, 0.2244], ["Ga", 0.8333, 0.6667, 0.2244], ["Ga", 0.8333, 0.1667, 0.2244], ["N", 0.1667, 0.6667, 0.2382], ["N", 0.3333, 1.0, 0.2382], ["N", 0.1667, 0.1667, 0.2382], ["N", 0.3333, 0.5, 0.2382], ["N", 0.5, 0.8333, 0.2382], ["N", 0.5, 0.3333, 0.2382], ["N", 0.6667, 0.6667, 0.2382], ["N", 0.8333, 1.0, 0.2382], ["N", 0.6667, 0.1667, 0.2382], ["N", 0.8333, 0.5, 0.2382], ["N", 0.0, 0.8333, 0.2382], ["N", 1.0, 0.3333, 0.2382], ["H", 0.3333, 1.0, 0.2603], ["H", 0.1667, 0.1667, 0.2603], ["H", 0.3333, 0.5, 0.2603], ["H", 0.5, 0.8333, 0.2603], ["H", 0.6667, 0.6667, 0.2603], ["H", 0.6667, 0.1667, 0.2603], ["H", 0.8333, 0.5, 0.2603], ["H", 0.0, 0.8333, 0.2603], ["H", 1.0, 0.3333, 0.2603], ["Ga", 0.3137, 0.1567, 0.8914], ["O", 0.9507, 0.7953, 0.7396], ["Ga", 0.1682, 0.6712, 0.9448], ["O", 0.1038, 0.1056, 0.8493], ["Ga", 0.3479, 0.5312, 0.6664], ["O", 0.3348, 0.5146, 0.9127], ["O", 0.6879, 0.8809, 0.9595], ["O", 0.688, 0.8691, 0.6459], ["O", 0.4157, 0.6737, 0.7515], ["O", 0.0079, 0.487, 0.7497], ["O", 0.5674, 0.3475, 0.694], ["Ga", 0.0174, 0.4957, 0.7104], ["O", 0.4994, 0.5047, 0.6465], ["Ga", 0.8858, 0.5103, 0.7723], ["O", 0.619, 0.1444, 0.9146], ["O", 0.9982, 0.4924, 0.6439], ["O", 0.5263, 0.8763, 0.9112], ["Ti", 0.55, 0.6845, 0.7809], ["Ga", 0.0164, 0.3372, 0.7695], ["O", 0.3437, 0.6923, 0.9589], ["O", 0.1546, 0.823, 0.9599], ["Ga", 0.2837, 0.1809, 0.8346], ["O", 0.1322, 0.0091, 0.9035], ["O", 0.7828, 0.6531, 0.9593], ["Ti", 0.6293, 0.4956, 0.9395], ["O", 0.91, 0.0018, 0.7949], ["Ga", 0.6256, 0.1516, 0.8236], ["O", 0.6054, 0.8316, 0.8064], ["O", 0.3643, 0.0217, 0.9117], ["O", 0.5677, 0.5389, 0.7949], ["O", 0.8969, 0.1659, 0.7545], ["O", 0.6379, 0.3221, 0.8207], ["O", 0.6104, 0.6729, 0.9233], ["O", 0.3542, 0.0767, 0.8578], ["O", 0.8362, 0.0878, 0.9125], ["O", 0.0102, 0.8202, 0.8537], ["O", 0.7177, 0.2406, 0.7289], ["O", 0.6974, 0.6311, 0.6977], ["O", 0.7336, 0.4904, 0.7504], ["Ga", 0.8498, 0.0082, 0.6662], ["O", 0.6432, 0.9732, 0.7456], ["O", 0.7044, 0.0395, 0.6855], ["O", 0.3231, 0.1316, 0.646], ["O", 0.6836, 0.5057, 0.9043], ["Ga", 0.6868, 0.0427, 0.9404], ["O", 0.3681, 0.5998, 0.8091], ["O", 0.633, 0.0864, 0.8617], ["O", 0.9333, 0.5856, 0.6966], ["O", 0.8454, 0.8154, 0.9006], ["Ti", 0.3143, 0.9321, 0.8261], ["O", 0.4446, 0.1938, 0.7494], ["O", 0.182, 0.0819, 0.7447], ["O", 0.4628, 0.4704, 0.961], ["Ga", 0.012, 0.3429, 0.6606], ["O", 0.0913, 0.3065, 0.8083], ["O", 0.7579, 0.1269, 0.805], ["O", 0.0287, 0.5162, 0.9609], ["O", 0.3995, 0.8457, 0.8556], ["Ga", 0.7933, 0.0926, 0.875], ["O", 0.4612, 0.8038, 0.6985], ["O", 0.2072, 0.4021, 0.7584], ["Ti", 0.3147, 0.0297, 0.7241], ["O", 0.1906, 0.4834, 0.8584], ["Ti", 0.6388, 0.5039, 0.6706], ["Ga", 0.3391, 0.4701, 0.8741], ["Ga", 0.2998, 0.158, 0.7748], ["Ga", 0.1538, 0.9825, 0.6597], ["O", 0.153, 0.326, 0.9616], ["O", 0.6286, 0.3382, 0.9594], ["O", 0.998, 0.9882, 0.646], ["Ga", 0.2779, 0.4233, 0.7961], ["Ti", 0.9871, 0.9381, 0.8741], ["O", 0.389, 0.6936, 0.6458], ["Ti", 0.4751, 0.9767, 0.888], ["Ti", 0.4972, 0.1618, 0.9383], ["O", 0.5293, 0.0389, 0.9626], ["O", 0.1984, 0.6969, 0.9065], ["O", 0.9165, 0.027, 0.704], ["Ti", 0.7642, 0.0093, 0.7804], ["O", 0.4412, 0.0728, 0.6971], ["O", 0.6374, 0.3283, 0.6449], ["O", 0.8441, 0.9747, 0.8569], ["Ga", 0.0996, 0.5407, 0.8864], ["Ga", 0.3007, 0.5183, 0.7268], ["O", 0.4711, 0.0052, 0.8065], ["O", 0.9441, 0.3078, 0.6974], ["Ga", 0.7723, 0.6698, 0.734], ["Ga", 0.6752, 0.6533, 0.8845], ["Ga", 0.5013, 0.1716, 0.6637], ["O", 0.3963, 0.4832, 0.7], ["O", 0.5049, 0.6437, 0.8658], ["Ga", 0.6096, 0.3208, 0.7309], ["O", 0.195, 0.5464, 0.6996], ["O", 0.8446, 0.1837, 0.9611], ["Ga", 0.9769, 0.6393, 0.6602], ["O", 0.3251, 0.8907, 0.7417], ["O", 0.3543, 0.3153, 0.8651], ["Ti", 0.68, 0.504, 0.818], ["O", 0.7168, 0.6018, 0.8495], ["O", 0.8686, 0.6105, 0.8026], ["O", 0.9194, 0.2383, 0.8511], ["O", 0.9909, 0.3856, 0.9079], ["Ga", 0.0076, 0.6858, 0.831], ["O", 0.9389, 0.4106, 0.7991], ["O", 0.4216, 0.286, 0.9205], ["O", 0.3061, 0.1142, 0.9615], ["Ga", 0.9657, 0.1083, 0.8273], ["Ga", 0.1483, 0.9727, 0.9423], ["Ti", 0.4635, 0.8467, 0.7344], ["Ga", 0.0178, 0.9647, 0.724], ["Ga", 0.7987, 0.818, 0.9398], ["O", 0.1866, 0.3831, 0.6466], ["Ga", 0.3008, 0.357, 0.9363], ["O", 0.2469, 0.0399, 0.8063], ["O", 0.1809, 0.7604, 0.8153], ["O", 0.6907, 0.7511, 0.7565], ["Ti", 0.0014, 0.2608, 0.9298], ["Ti", 0.7915, 0.1394, 0.718], ["O", 0.1404, 0.2474, 0.9121], ["Ga", 0.5413, 0.8854, 0.6643], ["O", 0.5035, 0.0112, 0.6447], ["O", 0.897, 0.1727, 0.6428], ["O", 0.1252, 0.809, 0.6452], ["O", 0.8121, 0.622, 0.6449], ["Ga", 0.4693, 0.7416, 0.8368], ["O", 0.1561, 0.967, 0.698], ["O", 0.9802, 0.9544, 0.9581], ["O", 0.3348, 0.2966, 0.8014], ["Ga", 0.4554, 0.6951, 0.9276], ["O", 0.9901, 0.5361, 0.8536], ["Ti", 0.0203, 0.402, 0.834]]}, "structure_after_r2scan": {"lattice_angstrom": [[9.567, 5.524, 0.0], [-9.567, 5.524, 0.0], [0.0, 0.0, 46.296]], "sites_fractional": [["Ga", 0.0007, 0.4996, 0.6039], ["Ga", 0.1636, 0.8284, 0.6055], ["Ga", 0.9995, 0.9989, 0.6059], ["Ga", 0.1726, 0.3398, 0.6065], ["Ga", 0.3421, 0.6717, 0.6072], ["Ga", 0.334, 0.1651, 0.6053], ["Ga", 0.5015, 0.5005, 0.6072], ["Ga", 0.6709, 0.8354, 0.6065], ["Ga", 0.5018, 0.9995, 0.6041], ["Ga", 0.6675, 0.3323, 0.6063], ["Ga", 0.8282, 0.6626, 0.6077], ["Ga", 0.8383, 0.1657, 0.6046], ["N", 0.1718, 0.6667, 0.5927], ["N", 0.3314, 0.9962, 0.5917], ["N", 0.1676, 0.169, 0.5933], ["N", 0.3374, 0.5035, 0.5923], ["N", 0.5055, 0.8353, 0.5917], ["N", 0.4991, 0.3331, 0.5923], ["N", 0.6671, 0.6674, 0.5929], ["N", 0.8358, 0.9986, 0.5914], ["N", 0.6712, 0.1667, 0.5919], ["N", 0.833, 0.4998, 0.592], ["N", 0.9967, 0.83, 0.5924], ["N", 0.0044, 0.335, 0.5915], ["Ga", 0.1682, 0.6671, 0.5502], ["Ga", 0.3328, 0.9993, 0.5497], ["Ga", 0.1667, 0.1673, 0.5504], ["Ga", 0.3342, 0.5007, 0.5504], ["Ga", 0.5009, 0.8332, 0.5499], ["Ga", 0.4999, 0.3338, 0.5503], ["Ga", 0.6669, 0.6668, 0.5506], ["Ga", 0.8334, 0.9993, 0.5497], ["Ga", 0.6676, 0.1672, 0.5499], ["Ga", 0.8327, 0.5002, 0.5501], ["Ga", 0.9988, 0.8324, 0.5503], ["Ga", 0.0009, 0.3336, 0.5497], ["N", 0.0, 0.5, 0.5361], ["N", 0.1667, 0.8333, 0.5361], ["N", 0.0, 0.0, 0.5361], ["N", 0.1667, 0.3333, 0.5361], ["N", 0.3333, 0.6667, 0.5361], ["N", 0.3333, 0.1667, 0.5361], ["N", 0.5, 0.5, 0.5361], ["N", 0.6667, 0.8333, 0.5361], ["N", 0.5, 0.0, 0.5361], ["N", 0.6667, 0.3333, 0.5361], ["N", 0.8333, 0.6667, 0.5361], ["N", 0.8333, 0.1667, 0.5361], ["Ga", 0.0, 0.5, 0.4939], ["Ga", 0.1667, 0.8333, 0.4939], ["Ga", 0.0, 0.0, 0.4939], ["Ga", 0.1667, 0.3333, 0.4939], ["Ga", 0.3333, 0.6667, 0.4939], ["Ga", 0.3333, 0.1667, 0.4939], ["Ga", 0.5, 0.5, 0.4939], ["Ga", 0.6667, 0.8333, 0.4939], ["Ga", 0.5, 0.0, 0.4939], ["Ga", 0.6667, 0.3333, 0.4939], ["Ga", 0.8333, 0.6667, 0.4939], ["Ga", 0.8333, 0.1667, 0.4939], ["N", 0.1667, 0.6667, 0.48], ["N", 0.3333, 1.0, 0.48], ["N", 0.1667, 0.1667, 0.48], ["N", 0.3333, 0.5, 0.48], ["N", 0.5, 0.8333, 0.48], ["N", 0.5, 0.3333, 0.48], ["N", 0.6667, 0.6667, 0.48], ["N", 0.8333, 1.0, 0.48], ["N", 0.6667, 0.1667, 0.48], ["N", 0.8333, 0.5, 0.48], ["N", 0.0, 0.8333, 0.48], ["N", 1.0, 0.3333, 0.48], ["Ga", 0.1667, 0.6667, 0.4378], ["Ga", 0.3333, 1.0, 0.4378], ["Ga", 0.1667, 0.1667, 0.4378], ["Ga", 0.3333, 0.5, 0.4378], ["Ga", 0.5, 0.8333, 0.4378], ["Ga", 0.5, 0.3333, 0.4378], ["Ga", 0.6667, 0.6667, 0.4378], ["Ga", 0.8333, 1.0, 0.4378], ["Ga", 0.6667, 0.1667, 0.4378], ["Ga", 0.8333, 0.5, 0.4378], ["Ga", 0.0, 0.8333, 0.4378], ["Ga", 1.0, 0.3333, 0.4378], ["N", 0.0, 0.5, 0.4239], ["N", 0.1667, 0.8333, 0.4239], ["N", 0.0, 0.0, 0.4239], ["N", 0.1667, 0.3333, 0.4239], ["N", 0.3333, 0.6667, 0.4239], ["N", 0.3333, 0.1667, 0.4239], ["N", 0.5, 0.5, 0.4239], ["N", 0.6667, 0.8333, 0.4239], ["N", 0.5, 0.0, 0.4239], ["N", 0.6667, 0.3333, 0.4239], ["N", 0.8333, 0.6667, 0.4239], ["N", 0.8333, 0.1667, 0.4239], ["Ga", 0.0, 0.5, 0.3817], ["Ga", 0.1667, 0.8333, 0.3817], ["Ga", 0.0, 0.0, 0.3817], ["Ga", 0.1667, 0.3333, 0.3817], ["Ga", 0.3333, 0.6667, 0.3817], ["Ga", 0.3333, 0.1667, 0.3817], ["Ga", 0.5, 0.5, 0.3817], ["Ga", 0.6667, 0.8333, 0.3817], ["Ga", 0.5, 0.0, 0.3817], ["Ga", 0.6667, 0.3333, 0.3817], ["Ga", 0.8333, 0.6667, 0.3817], ["Ga", 0.8333, 0.1667, 0.3817], ["N", 0.1667, 0.6667, 0.3678], ["N", 0.3333, 1.0, 0.3678], ["N", 0.1667, 0.1667, 0.3678], ["N", 0.3333, 0.5, 0.3678], ["N", 0.5, 0.8333, 0.3678], ["N", 0.5, 0.3333, 0.3678], ["N", 0.6667, 0.6667, 0.3678], ["N", 0.8333, 1.0, 0.3678], ["N", 0.6667, 0.1667, 0.3678], ["N", 0.8333, 0.5, 0.3678], ["N", 0.0, 0.8333, 0.3678], ["N", 1.0, 0.3333, 0.3678], ["H", 0.3333, 1.0, 0.3458], ["H", 0.1667, 0.1667, 0.3458], ["H", 0.3333, 0.5, 0.3458], ["H", 0.5, 0.8333, 0.3458], ["H", 0.6667, 0.6667, 0.3458], ["H", 0.6667, 0.1667, 0.3458], ["H", 0.8333, 0.5, 0.3458], ["H", 0.0, 0.8333, 0.3458], ["H", 1.0, 0.3333, 0.3458], ["Ga", 0.0018, 0.5019, 0.9991], ["Ga", 0.1653, 0.8316, 0.0007], ["Ga", 0.9946, 0.9955, 0.9989], ["Ga", 0.1618, 0.3332, 0.0009], ["Ga", 0.3359, 0.6687, 0.9995], ["Ga", 0.3269, 0.1605, 0.0006], ["Ga", 0.4922, 0.4955, 0.0009], ["Ga", 0.6676, 0.8393, 0.9998], ["Ga", 0.5003, 0.0026, 0.0017], ["Ga", 0.6634, 0.333, 0.0001], ["Ga", 0.8281, 0.6641, 0.9994], ["Ga", 0.836, 0.1715, 0.0004], ["N", 0.1699, 0.6687, 0.014], ["N", 0.3315, 0.9971, 0.0148], ["N", 0.161, 0.1628, 0.0134], ["N", 0.3298, 0.5007, 0.0141], ["N", 0.501, 0.8354, 0.0137], ["N", 0.4945, 0.3293, 0.0141], ["N", 0.6614, 0.6671, 0.0131], ["N", 0.8347, 0.0022, 0.014], ["N", 0.6684, 0.1705, 0.0144], ["N", 0.8312, 0.4998, 0.0129], ["N", 0.9961, 0.8298, 0.0134], ["N", 0.9989, 0.3362, 0.0147], ["Ga", 0.1673, 0.6668, 0.0559], ["Ga", 0.333, 0.9994, 0.0565], ["Ga", 0.1655, 0.1658, 0.0558], ["Ga", 0.3327, 0.5004, 0.0561], ["Ga", 0.5001, 0.8333, 0.056], ["Ga", 0.4993, 0.3325, 0.0561], ["Ga", 0.6661, 0.6671, 0.0557], ["Ga", 0.8341, 0.0006, 0.056], ["Ga", 0.6675, 0.1678, 0.0562], ["Ga", 0.8334, 0.5, 0.0555], ["Ga", 0.9994, 0.8329, 0.0558], ["Ga", 0.9998, 0.334, 0.0562], ["N", 0.0, 0.5, 0.0699], ["N", 0.1667, 0.8333, 0.0699], ["N", 0.0, 0.0, 0.0699], ["N", 0.1667, 0.3333, 0.0699], ["N", 0.3333, 0.6667, 0.0699], ["N", 0.3333, 0.1667, 0.0699], ["N", 0.5, 0.5, 0.0699], ["N", 0.6667, 0.8333, 0.0699], ["N", 0.5, 0.0, 0.0699], ["N", 0.6667, 0.3333, 0.0699], ["N", 0.8333, 0.6667, 0.0699], ["N", 0.8333, 0.1667, 0.0699], ["Ga", 0.0, 0.5, 0.1122], ["Ga", 0.1667, 0.8333, 0.1122], ["Ga", 0.0, 0.0, 0.1122], ["Ga", 0.1667, 0.3333, 0.1122], ["Ga", 0.3333, 0.6667, 0.1122], ["Ga", 0.3333, 0.1667, 0.1122], ["Ga", 0.5, 0.5, 0.1122], ["Ga", 0.6667, 0.8333, 0.1122], ["Ga", 0.5, 0.0, 0.1122], ["Ga", 0.6667, 0.3333, 0.1122], ["Ga", 0.8333, 0.6667, 0.1122], ["Ga", 0.8333, 0.1667, 0.1122], ["N", 0.1667, 0.6667, 0.126], ["N", 0.3333, 1.0, 0.126], ["N", 0.1667, 0.1667, 0.126], ["N", 0.3333, 0.5, 0.126], ["N", 0.5, 0.8333, 0.126], ["N", 0.5, 0.3333, 0.126], ["N", 0.6667, 0.6667, 0.126], ["N", 0.8333, 1.0, 0.126], ["N", 0.6667, 0.1667, 0.126], ["N", 0.8333, 0.5, 0.126], ["N", 0.0, 0.8333, 0.126], ["N", 1.0, 0.3333, 0.126], ["Ga", 0.1667, 0.6667, 0.1683], ["Ga", 0.3333, 1.0, 0.1683], ["Ga", 0.1667, 0.1667, 0.1683], ["Ga", 0.3333, 0.5, 0.1683], ["Ga", 0.5, 0.8333, 0.1683], ["Ga", 0.5, 0.3333, 0.1683], ["Ga", 0.6667, 0.6667, 0.1683], ["Ga", 0.8333, 1.0, 0.1683], ["Ga", 0.6667, 0.1667, 0.1683], ["Ga", 0.8333, 0.5, 0.1683], ["Ga", 0.0, 0.8333, 0.1683], ["Ga", 1.0, 0.3333, 0.1683], ["N", 0.0, 0.5, 0.1821], ["N", 0.1667, 0.8333, 0.1821], ["N", 0.0, 0.0, 0.1821], ["N", 0.1667, 0.3333, 0.1821], ["N", 0.3333, 0.6667, 0.1821], ["N", 0.3333, 0.1667, 0.1821], ["N", 0.5, 0.5, 0.1821], ["N", 0.6667, 0.8333, 0.1821], ["N", 0.5, 0.0, 0.1821], ["N", 0.6667, 0.3333, 0.1821], ["N", 0.8333, 0.6667, 0.1821], ["N", 0.8333, 0.1667, 0.1821], ["Ga", 0.0, 0.5, 0.2244], ["Ga", 0.1667, 0.8333, 0.2244], ["Ga", 0.0, 0.0, 0.2244], ["Ga", 0.1667, 0.3333, 0.2244], ["Ga", 0.3333, 0.6667, 0.2244], ["Ga", 0.3333, 0.1667, 0.2244], ["Ga", 0.5, 0.5, 0.2244], ["Ga", 0.6667, 0.8333, 0.2244], ["Ga", 0.5, 0.0, 0.2244], ["Ga", 0.6667, 0.3333, 0.2244], ["Ga", 0.8333, 0.6667, 0.2244], ["Ga", 0.8333, 0.1667, 0.2244], ["N", 0.1667, 0.6667, 0.2382], ["N", 0.3333, 1.0, 0.2382], ["N", 0.1667, 0.1667, 0.2382], ["N", 0.3333, 0.5, 0.2382], ["N", 0.5, 0.8333, 0.2382], ["N", 0.5, 0.3333, 0.2382], ["N", 0.6667, 0.6667, 0.2382], ["N", 0.8333, 1.0, 0.2382], ["N", 0.6667, 0.1667, 0.2382], ["N", 0.8333, 0.5, 0.2382], ["N", 0.0, 0.8333, 0.2382], ["N", 1.0, 0.3333, 0.2382], ["H", 0.3333, 1.0, 0.2603], ["H", 0.1667, 0.1667, 0.2603], ["H", 0.3333, 0.5, 0.2603], ["H", 0.5, 0.8333, 0.2603], ["H", 0.6667, 0.6667, 0.2603], ["H", 0.6667, 0.1667, 0.2603], ["H", 0.8333, 0.5, 0.2603], ["H", 0.0, 0.8333, 0.2603], ["H", 1.0, 0.3333, 0.2603], ["Ga", 0.3196, 0.1554, 0.8921], ["O", 0.9842, 0.8275, 0.743], ["Ga", 0.1705, 0.6714, 0.9449], ["O", 0.1168, 0.1008, 0.8499], ["Ga", 0.3451, 0.5336, 0.6663], ["O", 0.3381, 0.5114, 0.9131], ["O", 0.6884, 0.8771, 0.9597], ["O", 0.6925, 0.8695, 0.6465], ["O", 0.4495, 0.6936, 0.7523], ["O", 0.0407, 0.4994, 0.7497], ["O", 0.6152, 0.4041, 0.6979], ["Ga", 0.0506, 0.5094, 0.7102], ["O", 0.4955, 0.5122, 0.6466], ["Ga", 0.9168, 0.5226, 0.7725], ["O", 0.6288, 0.1473, 0.9148], ["O", 0.9937, 0.4931, 0.6442], ["O", 0.5326, 0.878, 0.9118], ["Ti", 0.5749, 0.7008, 0.7841], ["Ga", 0.0467, 0.3474, 0.7692], ["O", 0.3449, 0.6895, 0.9589], ["O", 0.1597, 0.825, 0.96], ["Ga", 0.297, 0.1807, 0.8351], ["O", 0.14, 0.0047, 0.904], ["O", 0.7842, 0.6517, 0.9598], ["Ti", 0.6316, 0.4938, 0.94], ["O", 0.9437, 0.0146, 0.7949], ["Ga", 0.6455, 0.1511, 0.822], ["O", 0.6254, 0.8373, 0.8108], ["O", 0.3758, 0.0262, 0.9115], ["O", 0.59, 0.5484, 0.7932], ["O", 0.9267, 0.1758, 0.7536], ["O", 0.6568, 0.3222, 0.8185], ["O", 0.6139, 0.6712, 0.9233], ["O", 0.3649, 0.0753, 0.8581], ["O", 0.8396, 0.0806, 0.9124], ["O", 0.0158, 0.8138, 0.8552], ["O", 0.7451, 0.2599, 0.731], ["O", 0.7273, 0.6879, 0.7034], ["O", 0.7683, 0.5171, 0.7519], ["Ga", 0.8561, 0.0112, 0.6671], ["O", 0.6684, 0.9907, 0.745], ["O", 0.7163, 0.0474, 0.6865], ["O", 0.3235, 0.1267, 0.6451], ["O", 0.6855, 0.5022, 0.9047], ["Ga", 0.688, 0.0367, 0.94], ["O", 0.389, 0.6095, 0.8099], ["O", 0.6471, 0.0908, 0.8611], ["O", 0.9799, 0.615, 0.699], ["O", 0.851, 0.8108, 0.9009], ["Ti", 0.3307, 0.9369, 0.826], ["O", 0.473, 0.2203, 0.7498], ["O", 0.2128, 0.1117, 0.7443], ["O", 0.4657, 0.4699, 0.9613], ["Ga", 0.0074, 0.3423, 0.6594], ["O", 0.1164, 0.3176, 0.8077], ["O", 0.7758, 0.1238, 0.8034], ["O", 0.0265, 0.5196, 0.9607], ["O", 0.4115, 0.8491, 0.8567], ["Ga", 0.8043, 0.0924, 0.8746], ["O", 0.4701, 0.8171, 0.6997], ["O", 0.2427, 0.4165, 0.7584], ["Ti", 0.3418, 0.0573, 0.7238], ["O", 0.2028, 0.4818, 0.8589], ["Ti", 0.6263, 0.5471, 0.6796], ["Ga", 0.3507, 0.469, 0.8748], ["Ga", 0.3273, 0.1734, 0.7755], ["Ga", 0.1555, 0.9808, 0.6601], ["O", 0.1555, 0.3257, 0.9617], ["O", 0.6328, 0.3384, 0.9598], ["O", 0.0021, 0.9913, 0.6464], ["Ga", 0.3046, 0.433, 0.7969], ["Ti", 0.995, 0.9345, 0.875], ["O", 0.3895, 0.6986, 0.6463], ["Ti", 0.487, 0.9833, 0.8877], ["Ti", 0.5055, 0.1632, 0.9385], ["O", 0.5313, 0.0377, 0.9626], ["O", 0.2026, 0.6926, 0.9066], ["O", 0.936, 0.0422, 0.704], ["Ti", 0.7979, 0.015, 0.7783], ["O", 0.4714, 0.1132, 0.6971], ["O", 0.6428, 0.3125, 0.6447], ["O", 0.8553, 0.9728, 0.8572], ["Ga", 0.109, 0.5337, 0.8873], ["Ga", 0.3425, 0.5384, 0.728], ["O", 0.4869, 0.0034, 0.8063], ["O", 0.9616, 0.3213, 0.6974], ["Ga", 0.8048, 0.7033, 0.7392], ["Ga", 0.6832, 0.6502, 0.8845], ["Ga", 0.5019, 0.1589, 0.6598], ["O", 0.4433, 0.5191, 0.6984], ["O", 0.5151, 0.6424, 0.8668], ["Ga", 0.643, 0.3457, 0.7327], ["O", 0.2271, 0.5443, 0.6999], ["O", 0.846, 0.1776, 0.961], ["Ga", 0.969, 0.6374, 0.6615], ["O", 0.3564, 0.9212, 0.7421], ["O", 0.3621, 0.3127, 0.8661], ["Ti", 0.697, 0.5039, 0.817], ["O", 0.7209, 0.5923, 0.8494], ["O", 0.8884, 0.6131, 0.8037], ["O", 0.9363, 0.2353, 0.8505], ["O", 0.9967, 0.3774, 0.9079], ["Ga", 0.0235, 0.686, 0.8325], ["O", 0.9592, 0.4143, 0.7985], ["O", 0.4281, 0.2865, 0.9211], ["O", 0.3067, 0.1175, 0.9616], ["Ga", 0.9798, 0.1072, 0.8285], ["Ga", 0.1499, 0.9739, 0.9432], ["Ti", 0.4871, 0.8667, 0.7356], ["Ga", 0.0454, 0.9901, 0.7246], ["Ga", 0.7997, 0.815, 0.9398], ["O", 0.1854, 0.386, 0.6466], ["Ga", 0.3043, 0.3542, 0.937], ["O", 0.2681, 0.0471, 0.8055], ["O", 0.1955, 0.7639, 0.8162], ["O", 0.7314, 0.7958, 0.7627], ["Ti", 0.004, 0.2515, 0.93], ["Ti", 0.8103, 0.1523, 0.7181], ["O", 0.1441, 0.2381, 0.9129], ["Ga", 0.545, 0.882, 0.6645], ["O", 0.4994, 0.9985, 0.6441], ["O", 0.8964, 0.1716, 0.6426], ["O", 0.1224, 0.8078, 0.6454], ["O", 0.808, 0.6301, 0.6477], ["Ga", 0.4826, 0.7459, 0.8387], ["O", 0.1789, 0.9857, 0.6983], ["O", 0.9806, 0.9536, 0.9582], ["O", 0.3602, 0.3063, 0.8036], ["Ga", 0.4588, 0.6942, 0.9277], ["O", 0.0028, 0.5323, 0.8538], ["Ti", 0.0363, 0.4025, 0.8337]]}, "definitions": "The barrier for holes is the channel's valence edge less the insulator's, and that for electrons is the insulator's conduction edge less the channel's. By our own rule, the glass's valence edge passes over one filled level for every 20 anions, which in oxides usually puts it 0.2 to 0.7 eV under the highest, and with nitrogen can put it further. Its conduction edge passes over up to as many empty levels that are spread over fewer than ten atoms.", "run_times": ["r²SCAN and HSE06 on the channel's crystal (4 atoms): 11 s on 16 vCPUs (Intel Xeon).", "melt, quench and vibrations of the glass with PET-MAD, 6 runs (114 atoms): 1,312 to 3,942 s each on 4 vCPUs (AMD EPYC, Intel Xeon).", "r²SCAN relaxation of the glass in the DFT code, 6 runs (114 atoms): 257 to 960 s each on 16 vCPUs (AMD EPYC, Intel Xeon).", "levels of the glass in the DFT code, once with HSE06 and twice with dielectric-dependent PBE0, 6 runs (114 atoms): 387 to 901 s each on 16 vCPUs (AMD EPYC, Intel Xeon).", "melt and quench of the insulator on the channel with PET-MAD, 10 runs (299 atoms): 1,217 to 10,978 s each on 16 vCPUs (AMD EPYC).", "r²SCAN relaxation of the stack in the DFT code, 10 runs (389 atoms): 311 to 1,018 s each on 16 vCPUs (AMD EPYC, Intel Xeon)."]}